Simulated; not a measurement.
{"formula": "LaSnBr5", "space_group": "P2_1/m", "property": "orbital make-up of the electronic states", "method": {"name": "r²SCAN+rVV10, with Löwdin's projections of the states", "program": "our DFT code", "known_error": "In our tests on 61 crystals, our DFT code and VASP agreed within 0.05 eV on a centre and 1 point on a share nine times in ten, but another choice of orbitals often changes a share by 10 to 60% of itself, and typically moves a centre by 0.1 eV, or by 0.3 for an early metal's d and 0.7 for a metal's p."}, "notes": ["Our DFT code projects the states on free atoms' orbitals, made orthogonal by Löwdin's method, and our own script averages over energy, so counts and shares are approximate.", "A shell's centre is the mean energy of the middle 80% of its filled states, over all its element's atoms, and its marks are the means around their 10% and 90% points. Its count includes its share of the bonds, so a formally empty shell has one too.", "Energies are from the valence-band top, and states are counted down to −12 eV, or −17 for La 5d, Sn 5s, Sn 5p and Br 4p. A shell may have gaps between its marks, so its centre is a mean and needn't be a level. Weight in a distant band can pull a mark far out, and the centre too.", "The shares of the highest filled and the lowest empty state are means over any states that are degenerate with them. Those within 0.3 eV can differ, since a flatter band nearby can outweigh that state.", "The rest of the states lies in shells that aren't named, such as most elements' outer s, or in no orbital, as between the atoms. Most metals' empty p shells aren't projected on, so their neighbours' counts and shares take in part of that weight.", "The d shell of La is wide enough to take in part of the neighbours' states, so its weight in the filled states can be too high.", "The f shell of La is empty in the free atom, so its count is mixed in from other states, and its weight in the filled states depends much on the projection.", "r²SCAN puts the empty f levels of La too low, so their share of the lowest empty states can be too high.", "These states are calculated without spin–orbit coupling, which would split Br 4p and Sn 5p.", "The remaining notes are on the crystal's structure and ground state.", "The gap of a halide in r²SCAN+rVV10 is typically 25 to 35% too narrow, by our tests."], "values": {"filled_shells": {"La 5d": {"electrons_per_atom": 1.7, "centre_eV": null, "lower_mark_eV": null, "upper_mark_eV": -1.3}, "La 4f": {"electrons_per_atom": 0.2, "centre_eV": -1.53, "lower_mark_eV": -2.5, "upper_mark_eV": -0.6}, "Sn 5s": {"electrons_per_atom": 2.0, "centre_eV": -4.61, "lower_mark_eV": -6.4, "upper_mark_eV": -0.1}, "Sn 5p": {"electrons_per_atom": 1.4, "centre_eV": null, "lower_mark_eV": null, "upper_mark_eV": -1.4}, "Br 4p": {"electrons_per_atom": 5.3, "centre_eV": -1.83, "lower_mark_eV": -3.2, "upper_mark_eV": -0.6}}, "shares_within_0.3_eV_of_the_valence_band_top_percent": {"Br 4p": 72, "Sn 5s": 24, "Sn 5p": 2, "La 5d": 1, "the rest": 1}, "shares_within_0.3_eV_of_the_conduction_band_bottom_percent": {"Sn 5p": 34, "La 5d": 25, "La 4f": 22, "Br 4p": 11, "the rest": 7}, "shares_of_the_highest_filled_state_percent": {"Br 4p": 72, "Sn 5s": 24, "Sn 5p": 2, "La 5d": 1, "the rest": 1}, "shares_of_the_lowest_empty_state_percent": {"Sn 5p": 52, "La 5d": 17, "La 4f": 12, "Br 4p": 10, "the rest": 9}}, "structure": {"cell": {"a": 7.781, "b": 4.407, "c": 13.533, "beta": 89.03}, "sites": [["La", "2e", 0.082, 0.25, 0.1542], ["Sn", "2e", 0.5848, 0.25, 0.6347], ["Br", "2e", 0.1421, 0.25, 0.7779], ["Br", "2e", 0.1423, 0.25, 0.3775], ["Br", "2e", 0.4485, 0.25, 0.1771], ["Br", "2e", 0.6547, 0.25, 0.4289], ["Br", "2e", 0.806, 0.25, 0.9886]], "relaxed_in": "r²SCAN+rVV10", "starting_structure": "a calculated one from the Alexandria database"}, "ground_state": {"method": "r²SCAN+rVV10", "program": "our DFT code", "energy_above_hull_meV_per_atom": 72, "magnetic_order": "none"}, "notes_on_the_results": {"notes": ["Part of La 5d lies far down, among the s bands, which pull its lower mark down to −13.4 eV, and can pull its centre too, which comes out at −3.46 eV, so neither is given as a value.", "Part of Sn 5p lies far down, among the s bands, which pull its lower mark down to −13.2 eV, and can pull its centre too, which comes out at −3.58 eV, so neither is given as a value."]}, "run_times": {"this_property": ["Our DFT code, r²SCAN+rVV10 single point with density of states (14 atoms, 72 k-points, 364-point k-mesh for the density of states): 23 s on 16 vCPUs (AMD EPYC)."]}}